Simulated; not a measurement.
{"material": "amorphous Nb₅₉Ti₄₁ oxide", "family": "optical oxide films and glasses", "design": {"base": "Ti", "second": "Nb", "second_percent": 59, "third": null, "third_percent": 0, "fourth": null, "fourth_percent": 0}, "nominal_atomic_percent": {"Nb": 17.91, "O": 69.65, "Ti": 12.44}, "method": "One cell of this glass, which learned potentials quenched from the melt and DFT then relaxed. One cell's values scatter about the glass's. Springs kept the hot anions from pairing. So fast a quench leaves more disorder than a real glass has, and the composition may really crystallise or unmix. VASP then calculated the cells in r²SCAN+rVV10 at one k-point, without spin. A cell counts as relaxed if no force is over 0.15 eV/Å. A learned potential proposes how the ions follow a strain or a field, and directions in which it slides are pinned. That can leave one cell's modulus a fifth too high. The moduli are Voigt's averages, an upper bound. Neighbours are counted within 1.32 times the cation's usual distance to its three nearest anions, and their means are over the cations. The mean bond length averages each kind of bond's median. The formation energy is from the elements' crystals and molecules, whose runs had their own cutoff and k-meshes, with no correction. The electrons' responses are plain r²SCAN's. The spectrum is of independent electrons on a finer mesh, with the empty bands raised by HSE06's shift. Tauc's line is fitted where α is 30,000 to 200,000 per cm, and no gap is given where it ends well below the cells' lowest transitions. The index is at 633 nm, from ε∞ in a finite field, with that spectrum's dispersion.", "check_against_measurements": {"summary": "Against measurements on dense films and bulk glasses of oxides and oxynitrides, this method's mean error, and its root-mean-square error in a change, were: density 1% low and 5% (45 cases); Young's modulus 18% low and 21% (29 cases); index 1% high and 3% (34 cases); dielectric constant κ 3% low and 37% (76 cases); Tauc gap 13% low and 23% (31 cases, and 1 with no value). Over amorphous materials of all sorts, they were 1% high and 2% for 50 bond lengths, and 1% high and 13% for 53 coordination numbers. No formation energy or thermal conductivity was compared.", "properties": {"density": {"bar": "met", "least_change_taken_as_resolved": "12%"}, "Young's modulus": {"bar": "missed, with an error in a change of 21% (23% among films), against a bar of 11% and 64% for predicting no change", "least_change_taken_as_resolved": "26%"}, "refractive index": {"bar": "missed, with an error in a change of 4.1% among films, against a bar of 3.5% and 19% for predicting no change", "least_change_taken_as_resolved": "7%"}, "dielectric constant κ": {"bar": "missed, with an error in a change of 37% (45% among films), against a bar of 15% and 90% for predicting no change", "least_change_taken_as_resolved": "57%"}, "Tauc gap": {"bar": "missed, with an error in a change of 23%, against a bar of 9% and 39% for predicting no change", "least_change_taken_as_resolved": "26%"}, "mean bond length": {"bar": "missed, with an error in a change of 2.7% among films, against a bar of 2% and 22% for predicting no change", "least_change_taken_as_resolved": "4%"}, "mean coordination number": {"bar": "missed, with an error in a change of 13% (15% among films), against a bar of 10% and 69% for predicting no change", "least_change_taken_as_resolved": "17%"}}}, "atoms_in_the_cell": {"Nb": 18, "O": 71, "Ti": 13}, "density_g_per_cm3": 4.117, "youngs_modulus_gpa": 62.311, "mean_coordination": 5.581, "mean_bond_length_angstrom": 1.939, "formation_energy_ev_per_atom": -3.0, "static_dielectric_constant": 28.635, "refractive_index": 2.246, "tauc_gap_ev": 4.097, "bulk_modulus_gpa": 47.095, "shear_modulus_gpa": 24.35, "electronic_dielectric_constant": 4.763, "hse06_gap_between_levels_at_gamma_ev": 4.208, "failures": [], "structure_from_the_learned_potential": {"cubic_cell_side_angstrom": 11.175, "positions_angstrom": {"Nb": [[1.038, 2.026, 7.865], [0.597, 0.226, 5.222], [1.837, 4.209, 0.712], [10.079, 4.629, 9.124], [3.467, 6.81, 11.023], [9.538, 5.676, 1.248], [10.315, 6.171, 4.698], [3.661, 3.355, 9.438], [1.563, 6.061, 7.663], [5.933, 6.39, 2.107], [4.362, 4.167, 6.448], [4.998, 7.632, 5.632], [8.129, 10.151, 10.788], [4.209, 1.06, 1.091], [9.337, 8.988, 7.096], [4.948, 9.648, 9.955], [2.423, 9.635, 7.337], [6.881, 4.584, 4.626]], "O": [[9.036, 3.724, 1.766], [6.39, 4.445, 2.554], [0.163, 6.18, 8.823], [0.169, 0.993, 9.084], [6.429, 7.268, 6.664], [5.655, 8.994, 4.514], [7.963, 3.075, 4.029], [8.874, 4.476, 7.839], [8.464, 5.466, 5.451], [2.815, 1.961, 8.516], [5.44, 6.447, 0.067], [9.223, 6.092, 3.087], [0.501, 6.889, 3.541], [0.702, 5.436, 5.94], [5.159, 3.566, 4.845], [10.912, 1.955, 1.69], [2.909, 4.746, 8.13], [5.524, 1.771, 2.278], [2.553, 2.792, 1.742], [6.849, 5.708, 8.973], [7.36, 10.698, 3.937], [0.033, 4.669, 0.981], [2.66, 3.331, 6.0], [7.875, 9.682, 6.601], [0.109, 9.795, 0.297], [6.38, 4.713, 6.489], [9.913, 3.069, 10.183], [8.489, 1.418, 2.204], [3.963, 5.957, 6.079], [8.166, 8.324, 10.643], [7.666, 10.304, 1.427], [10.679, 3.986, 4.151], [10.646, 10.255, 6.089], [0.159, 1.902, 6.159], [3.246, 7.811, 4.155], [4.063, 8.777, 6.741], [3.582, 4.713, 10.909], [1.969, 6.271, 0.96], [1.906, 8.566, 2.22], [10.005, 7.71, 5.592], [4.199, 10.529, 2.992], [1.175, 10.852, 3.301], [5.082, 10.769, 0.474], [1.634, 3.343, 10.319], [3.743, 10.269, 8.69], [0.397, 3.772, 8.061], [1.686, 7.82, 7.053], [1.443, 2.037, 3.998], [1.176, 9.636, 8.804], [1.799, 0.296, 6.912], [8.819, 7.287, 7.835], [7.42, 2.523, 0.262], [7.596, 6.162, 1.004], [9.954, 9.486, 2.818], [5.827, 8.154, 9.468], [2.181, 4.886, 3.556], [9.586, 9.813, 8.937], [3.783, 8.667, 11.148], [2.741, 6.871, 9.381], [4.075, 6.366, 2.107], [6.039, 6.319, 4.121], [6.698, 10.65, 9.769], [6.198, 8.238, 2.149], [10.479, 7.291, 1.05], [10.052, 0.897, 4.078], [4.384, 2.134, 10.759], [2.441, 0.39, 1.118], [2.097, 9.898, 5.292], [9.46, 0.406, 10.872], [9.144, 5.681, 10.428], [5.009, 3.404, 8.144]], "Ti": [[2.719, 9.586, 3.551], [11.077, 10.462, 9.774], [8.824, 10.916, 3.01], [0.055, 8.758, 1.765], [1.39, 3.786, 4.737], [5.998, 9.857, 2.998], [2.303, 6.701, 2.993], [7.654, 5.961, 7.338], [1.325, 1.339, 2.271], [9.25, 2.147, 0.385], [9.705, 2.639, 3.351], [7.058, 2.759, 2.019], [7.091, 6.786, 10.352]]}}, "structure_relaxed_by_dft": {"cubic_cell_side_angstrom": 11.143, "positions_angstrom": {"Nb": [[1.048, 2.041, 7.841], [0.588, 0.233, 5.207], [1.865, 4.17, 0.776], [10.08, 4.651, 9.099], [3.473, 6.768, 10.982], [9.534, 5.67, 1.252], [10.283, 6.137, 4.708], [3.689, 3.298, 9.464], [1.583, 6.0, 7.646], [5.931, 6.39, 2.089], [4.366, 4.175, 6.503], [4.984, 7.624, 5.603], [8.103, 10.148, 10.713], [4.168, 0.994, 1.139], [9.328, 8.965, 7.116], [4.914, 9.619, 9.919], [2.398, 9.583, 7.306], [6.811, 4.555, 4.603]], "O": [[9.008, 3.728, 1.777], [6.384, 4.452, 2.531], [0.175, 6.214, 8.789], [0.18, 1.014, 9.072], [6.43, 7.268, 6.613], [5.548, 9.017, 4.466], [7.922, 3.062, 4.037], [8.886, 4.473, 7.806], [8.424, 5.462, 5.444], [2.823, 1.954, 8.473], [5.445, 6.416, 0.069], [9.208, 6.098, 3.087], [0.498, 6.891, 3.54], [0.733, 5.402, 5.894], [5.129, 3.585, 4.819], [10.887, 1.958, 1.659], [2.966, 4.694, 8.109], [5.519, 1.745, 2.274], [2.591, 2.693, 1.753], [6.831, 5.672, 8.938], [7.313, 10.695, 3.916], [0.049, 4.657, 0.978], [2.68, 3.329, 5.951], [7.869, 9.625, 6.568], [0.077, 9.811, 0.339], [6.34, 4.711, 6.49], [9.943, 3.08, 10.141], [8.462, 1.432, 2.176], [3.946, 5.962, 6.094], [8.138, 8.316, 10.616], [7.657, 10.299, 1.402], [10.638, 3.977, 4.151], [10.606, 10.232, 6.065], [0.168, 1.941, 6.133], [3.216, 7.775, 4.143], [4.05, 8.76, 6.736], [3.608, 4.663, 10.931], [1.96, 6.239, 0.943], [1.917, 8.536, 2.196], [10.003, 7.657, 5.65], [4.146, 10.574, 2.94], [1.136, 10.765, 3.277], [5.08, 10.693, 0.489], [1.671, 3.305, 10.341], [3.658, 10.237, 8.699], [0.483, 3.833, 8.054], [1.687, 7.772, 7.028], [1.424, 1.988, 3.979], [1.104, 9.592, 8.759], [1.763, 0.301, 6.898], [8.751, 7.297, 7.891], [7.408, 2.555, 0.231], [7.599, 6.181, 1.002], [9.893, 9.43, 2.855], [5.788, 8.12, 9.429], [2.123, 4.816, 3.426], [9.514, 9.834, 8.956], [3.771, 8.618, 11.131], [2.76, 6.805, 9.326], [4.062, 6.362, 2.089], [6.014, 6.323, 4.104], [6.657, 10.628, 9.709], [6.171, 8.248, 2.136], [10.471, 7.292, 1.051], [10.009, 0.899, 4.047], [4.377, 2.052, 10.75], [2.392, 0.32, 1.074], [2.111, 9.894, 5.277], [9.423, 0.443, 10.837], [9.127, 5.686, 10.399], [5.027, 3.345, 8.151]], "Ti": [[2.726, 9.548, 3.543], [11.045, 10.455, 9.767], [8.778, 10.878, 2.979], [0.053, 8.752, 1.8], [1.402, 3.748, 4.699], [5.96, 9.876, 2.953], [2.28, 6.676, 2.959], [7.645, 5.95, 7.306], [1.299, 1.28, 2.239], [9.251, 2.172, 0.373], [9.648, 2.643, 3.361], [7.029, 2.754, 1.978], [7.098, 6.772, 10.301]]}}, "run_times": ["melt and quench on the learned potential PET-MAD-S 1.6 (with VASP's single points, to correct its pressure), 6 runs (99 to 102 atoms): 5,474 to 8,962 s each on 4 vCPUs (AMD EPYC).", "r²SCAN+rVV10 relaxation in VASP, 6 runs (99 to 102 atoms): 415 to 2,727 s each on 16 vCPUs (AMD EPYC, Intel Xeon).", "r²SCAN response to a field in VASP, 4 runs (99 to 102 atoms): 1,986 to 4,565 s each on 16 vCPUs (AMD EPYC, Intel Xeon).", "r²SCAN+rVV10 force constants in VASP, 4 runs (99 to 102 atoms): 733 to 2,877 s each on 16 vCPUs (AMD EPYC, Intel Xeon).", "r²SCAN+rVV10 elastic constants in VASP, 6 runs (99 to 102 atoms): 1,219 to 2,781 s each on 16 vCPUs (AMD EPYC, Intel Xeon).", "HSE06 levels in VASP, 4 runs (99 to 102 atoms): 202 to 383 s each on 16 vCPUs (AMD EPYC, Intel Xeon).", "r²SCAN optical spectrum in VASP, 4 runs (99 to 102 atoms): 612 to 1,325 s each on 16 vCPUs (AMD EPYC, Intel Xeon)."]}